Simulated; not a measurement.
{"formula": "Co2TiGa", "space_group": "Fm-3m", "property": "relaxed structure and ground state", "method": {"name": "PBE+D3", "program": "dft", "in_general": "The crystal is relaxed with density functional theory in a plane-wave PAW code, using PBE+D3, with spin. That is PBE, a GGA functional, with the D3(BJ) correction for dispersion forces. DFT starts from a learned potential's guess (PET-MAD or PET-OMat) where that lies near the starting structure, and from the starting structure too where the guess goes far. A few collinear magnetic orders are tried wherever a moment survives, and the relaxation keeps the starting symmetry unless such an order lowers it. All this is at 0 K, for perfectly ordered crystals, without zero-point energy, spin–orbit coupling or a Hubbard U."}, "structure": {"cell": {"a": 5.765}, "sites": [["Co", "8c", 0.25, 0.25, 0.25], ["Ti", "4a", 0, 0, 0], ["Ga", "4b", 0.5, 0.5, 0.5]], "relaxed_in": "PBE+D3", "starting_structure": "a measured one from the Crystallography Open Database", "before_relaxation": {"space_group": "Fm-3m", "cell": {"a": 5.848}, "sites": [["Co", "8c", 0.25, 0.25, 0.25], ["Ti", "4a", 0, 0, 0], ["Ga", "4b", 0.5, 0.5, 0.5]]}}, "values": {"volume_Å3_per_atom": 11.97, "density_g_per_cm3": 8.16, "formation_energy_eV_per_atom": -0.575, "band_gap_eV": 0.0, "magnetic_order": "ferromagnetic", "net_spin_moment_μB_per_formula_unit": 1.0, "largest_atomic_spin_moment_μB": 0.6}, "measured": ["Measured at an unlisted temperature: a = 5.848 Å (Ooiwa, Journal of the Physical Society of Japan 54, 1581, 1985; COD 1525031). The relaxed volume is 4.2% smaller."], "notes_on_the_results": {"notes": ["Relaxed Co₂TiGa: space group Fm-3m, 4 atoms in the primitive cell, 11.97 Å³ per atom, 8.16 g/cm³", "Neighbours: Co has 4 Ga at 2.50 Å, 4 Ti at 2.50 Å and 6 Co at 2.88 Å. Ti has 8 Co at 2.50 Å and 6 Ga at 2.88 Å. Ga has 8 Co at 2.50 Å and 6 Ti at 2.88 Å.", "Formation energy: −0.575 eV per atom, from ferromagnetic hcp Co (space group P6_3/mmc), ω-Ti (space group P6/mmm; PBE+D3 puts this form 15 meV per atom lower than hcp Ti) and α-Ga (space group Cmce).", "Magnetism: ferromagnetic, with a net moment of 1.00 μB per formula unit (μ₀M = 0.244 T). The moments within atomic spheres, whose radii are about 0.4 of each atom's shortest bond and so grow with it, are Co 0.60, Ti −0.10 μB.", "This is the lowest state found from eight collinear starts. On the structure relaxed from parallel spins, rougher runs with fewer k-points give the states these energies in meV per Co, by the share of Co–Co pairs that are opposed: parallel, 0; 1/3 at 2.88 Å, +5.9; 1/6 at 2.88 Å, +10.2; 2/3 at 2.88 Å (0.3 μB on Co), +27. With each relaxed and with the full k-points, the best other state lies 8.0 meV per Co higher. The list leaves out the state without moments, which lies at +34.", "Band gap (PBE+D3): none, so it is a metal. The density of states at the Fermi level, averaged over about 0.1 eV, is 0.37 per eV per atom. Its spin polarisation is 96%, in favour of the majority spin. It is on the verge of being a half-metal, and isn't counted as one: the minority spin has a gap of 0.12 eV, with the Fermi level within 0.05 eV of its lower edge."]}, "run_times": {"this_calculation": ["PBE+D3 single point, 7 runs: from 2 s (4 atoms, 6×6×6 k-mesh, spin-polarised) to 72 s (8 atoms, 2,048 k-points, spin-polarised) on 4 vCPUs, summing to 2.5 min.", "PBE+D3 single point (16 atoms, 1,024 k-points, spin-polarised): 23 s on 16 vCPUs (Intel Xeon).", "PBE+D3 relaxation, 3 runs (spin-polarised): from 4 s (4 atoms, 9×9×9 k-mesh, 5 steps) to 35 s (4 atoms, 16×16×16 k-mesh, 4 steps) on 4 vCPUs, summing to 50 s.", "PBE+D3 relaxation, 3 runs (spin-polarised): from 11 s (8 atoms, 2,048 k-points, 4 steps) to 39 s (16 atoms, 1,024 k-points, 5 steps) on 16 vCPUs, summing to 83 s.", "PBE+D3 single point, 5 runs (spin-polarised, light settings): from 9 s to 28 s (both of those: 4 atoms, 9×9×9 k-mesh) on 4 vCPUs (Intel Xeon), summing to 81 s.", "PBE+D3 single point with band energies, 3 runs (4 atoms, 16×16×16 k-mesh, spin-polarised): from 18 s (bands at 2 k-points) to 30 s (bands at 145 k-points) on 4 vCPUs (Intel Xeon), summing to 69 s.", "s-dftd3, D3 dispersion energies at several volumes (4 atoms): 1 s on 4 vCPUs (AMD EPYC).", "Together these used 52 vCPU-minutes."]}}